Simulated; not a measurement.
{"formula": "MoO3", "space_group": "P4/nmm", "property": "phonon spectrum", "method": {"name": "harmonic phonons by finite displacements in r²SCAN", "program": "Our DFT code for the forces and phonopy 4.13 for the interpolation, with our own scripts for the force constants and sums", "known_error": "In our tests of r²SCAN, 11 of 136 crystals with a measured structure had an imaginary mode, and in 7 crystals whose lowest mode was at 20i to 73i cm⁻¹, VASP's lay within 9 cm⁻¹ of it."}, "notes": ["The force constants are from frozen waves at 7 distinct wavevectors, on a superlattice that is at least 13 Å across.", "The zone's boundary is listed only where a wave doubles the cell.", "The dispersion's lines are in the reciprocal axes of the conventional cell, and run from Γ up to the wave that doubles the primitive cell. A point with * is interpolated, which is least sure for the lowest branches, and can make a real mode imaginary. Without the LO–TO splitting, its longitudinal modes may be too low at ζ = 0, and any interpolated point is less sure.", "A negative frequency is an imaginary one."], "caution": "Some of these results are doubtful; see the notes after them.", "structure": {"origin_choice": 2, "cell": {"a": 5.25, "c": 4.126}, "sites": [["Mo", "2c", 0.25, 0.25, 0.0866], ["O", "2c", 0.25, 0.25, 0.4979], ["O", "4d", 0, 0, 0]], "relaxed_in": "r²SCAN", "starting_structure": "a calculated one from the Alexandria database"}, "values": {"has_imaginary_modes": true, "most_imaginary_frequency_cm-1": -328, "most_imaginary_at": "Z", "highest_frequency_cm-1": 1046, "optical_frequencies_at_gamma_cm-1": [-304, -272, -272, -85, 210, 212, 212, 220, 252, 252, 315, 315, 360, 427, 427, 468, 549, 549, 893, 909, 1005], "frequencies_at_zone_boundary_cm-1": {"Z": [-328, -262, -262, -87, -41, -41, 89, 89, 138, 219, 244, 274, 274, 336, 383, 383, 407, 407, 466, 537, 537, 927, 1015, 1043], "M": [-135, -135, 114, 114, 170, 170, 248, 248, 293, 293, 310, 310, 315, 315, 343, 343, 465, 465, 480, 480, 887, 887, 951, 951], "A": [-133, -133, -44, -44, 170, 170, 269, 269, 288, 288, 294, 294, 342, 342, 388, 388, 439, 439, 457, 457, 848, 848, 1025, 1025], "R": [-128, -128, 107, 107, 122, 122, 218, 218, 224, 224, 284, 284, 349, 349, 380, 380, 416, 416, 489, 489, 846, 846, 1031, 1031], "X": [-112, -112, 97, 97, 204, 204, 217, 217, 230, 230, 297, 297, 306, 306, 367, 367, 436, 436, 505, 505, 896, 896, 969, 969]}, "dispersion_cm-1": {"(ζ, 0, 0)": {"ζ = 0": [-304, -272, -272, -85, 0, 0, 0, 210, 212, 212, 220, 252, 252, 315, 315, 360, 427, 427, 468, 549, 549, 893, 909, 1005], "ζ = 1/8*": [-252, -248, -90, -29, 36, 70, 90, 198, 212, 220, 227, 250, 251, 315, 320, 357, 421, 423, 465, 545, 589, 894, 909, 1005], "ζ = 1/4*": [-200, -162, 64, 126, 130, 185, 204, 212, 222, 243, 245, 251, 313, 315, 342, 346, 410, 417, 460, 535, 717, 896, 908, 1005], "ζ = 3/8*": [-139, -129, 82, 115, 175, 213, 214, 215, 231, 238, 267, 295, 309, 326, 347, 389, 404, 452, 458, 525, 859, 898, 915, 1001], "ζ = 1/2": [-112, -112, 97, 97, 204, 204, 217, 217, 230, 230, 297, 297, 306, 306, 367, 367, 436, 436, 505, 505, 896, 896, 969, 969]}, "(ζ, ζ, 0)": {"ζ = 0": [-304, -272, -272, -85, 0, 0, 0, 210, 212, 212, 220, 252, 252, 315, 315, 360, 427, 427, 468, 549, 549, 893, 909, 1005], "ζ = 1/8*": [-250, -174, 36, 50, 71, 126, 180, 211, 217, 220, 238, 247, 252, 317, 324, 354, 412, 426, 463, 537, 636, 895, 908, 1002], "ζ = 1/4*": [-192, 77, 129, 135, 160, 167, 210, 223, 242, 247, 251, 267, 316, 322, 349, 396, 410, 427, 460, 511, 837, 895, 911, 983], "ζ = 3/8*": [-145, -59, 103, 117, 161, 193, 244, 245, 249, 278, 290, 292, 318, 330, 336, 375, 441, 463, 477, 489, 890, 890, 949, 959], "ζ = 1/2": [-135, -135, 114, 114, 170, 170, 248, 248, 293, 293, 310, 310, 315, 315, 343, 343, 465, 465, 480, 480, 887, 887, 951, 951]}, "(0, 0, ζ)": {"ζ = 0": [-304, -272, -272, -85, 0, 0, 0, 210, 212, 212, 220, 252, 252, 315, 315, 360, 427, 427, 468, 549, 549, 893, 909, 1005], "ζ = 1/8*": [-287, -253, -253, -79, -42, -42, 24, 185, 185, 216, 220, 258, 258, 330, 330, 357, 425, 425, 468, 554, 554, 903, 926, 1021], "ζ = 1/4*": [-275, -230, -230, -73, -49, -49, 68, 130, 130, 220, 230, 267, 267, 349, 356, 356, 419, 419, 469, 558, 558, 915, 971, 1042], "ζ = 3/8*": [-306, -246, -246, -81, 30, 30, 76, 76, 116, 220, 242, 273, 273, 340, 375, 375, 411, 411, 467, 546, 546, 925, 1005, 1045], "ζ = 1/2": [-328, -262, -262, -87, -41, -41, 89, 89, 138, 219, 244, 274, 274, 336, 383, 383, 407, 407, 466, 537, 537, 927, 1015, 1043]}}, "density_of_states": {"bin_width_cm-1": 100, "percent_of_modes": [7, 15, 19, 19, 13, 4, 1, 1, 6, 4, 5], "percent_imaginary": 7.5}, "mean_frequency_cm-1": null, "zero_point_energy_meV_per_atom": null, "vibrational_entropy_J_per_K_mol_atoms": null, "isochoric_heat_capacity_J_per_K_mol_atoms": null}, "measured": ["Measured on MoO3 (α, orthorhombic, Pnma): highest zone-centre phonon 995 cm⁻¹ (powder, Raman-active modes only, Raman scattering).", "Measured on MoO3 (Pnma): highest zone-centre phonon 996 cm⁻¹ (298 K, b_u Mo-O stretch, infrared).", "Measured on MoO3 (Pnma): highest zone-centre phonon 996 cm⁻¹ (298 K, b_u Mo-O1 stretch, infrared spectroscopy)."], "ground_state": {"method": "r²SCAN", "program": "our DFT code", "energy_above_hull_meV_per_atom": 29, "magnetic_order": "none"}, "notes_on_the_results": {"notes": ["With so small a gap the electrons are smeared by 0.15 eV, as a metal's are, which can put some of them across it.", "The band gap in r²SCAN is too small for Born charges, so the LO–TO splitting is left out near Γ, and the top of each band of modes may be too low. So may the highest frequency, and any gap between the bands may be too wide or not be real.", "There are imaginary modes at 7 of the 7 wavevectors that were calculated. The lowest calculated mode is 328i cm⁻¹ at Z. It has 100% of its kinetic energy on O, and moves the atoms mostly perpendicular to c. O moves furthest. So the crystal would distort at 0 K.", "The sums over the modes don't count as values, since they need every mode to be real. With every imaginary mode, which is 7.5% of all, taken as a real one of the same size, the sums over the zone give a mean frequency of 377 cm⁻¹, a zero-point energy of 70.1 meV per atom, and at 298 K an entropy of 20.8 and a heat capacity of 18.7 J/(K·mol of atoms).", "The remaining notes are on the crystal's structure and ground state.", "The crystal lies 29 meV per atom above another structure of this formula, one from the Materials Project in space group P2_1/c.", "In r²SCAN, a gap as narrow as this crystal's is often half the real one, or less."]}, "run_times": {"this_property": ["Our DFT code, r²SCAN single point (8 atoms, 1,024 k-points): 16 s on 4 vCPUs (AMD EPYC).", "Our DFT code, r²SCAN single point, 33 runs: from 14 s (8 atoms, 1,024 k-points) to 96 s (32 atoms, 256 k-points) on 16 vCPUs (AMD EPYC), summing to 22 min.", "phonopy, phonon spectrum and thermal properties from given force constants (8 atoms): 1 s on 4 vCPUs (AMD EPYC).", "phonopy, phonon density of states from given force constants (8 atoms): 2 s on 4 vCPUs (AMD EPYC).", "phonopy, phonon dispersion from given force constants (8 atoms): 2 s on 4 vCPUs (AMD EPYC).", "Together these used 5.8 vCPU-hours."]}}